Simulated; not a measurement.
{"formula": "LuAg2", "space_group": "I4/mmm", "property": "relaxed structure and ground state", "method": {"name": "revPBE", "program": "dft", "in_general": "The crystal is relaxed with density functional theory in a plane-wave PAW code, using revPBE, a GGA functional, with spin. DFT starts from a learned potential's guess (PET-MAD or PET-OMat) where that lies near the starting structure, and from the starting structure too where the guess goes far. A few collinear magnetic orders are tried wherever a moment survives, and the relaxation keeps the starting symmetry unless such an order lowers it. All this is at 0 K, for perfectly ordered crystals, without zero-point energy, spin–orbit coupling, a Hubbard U or long-range dispersion forces."}, "values": {"volume_Å3_per_atom": 21.27, "density_g_per_cm3": 10.17, "formation_energy_eV_per_atom": -0.31, "band_gap_eV": 0.0, "magnetic_order": "none"}, "structure": {"cell": {"a": 3.71, "c": 9.272}, "sites": [["Lu", "2a", 0, 0, 0], ["Ag", "4e", 0, 0, 0.3316]], "relaxed_in": "revPBE", "starting_structure": "a calculated one from the Materials Project", "before_relaxation": {"space_group": "I4/mmm", "cell": {"a": 3.638, "c": 9.055}, "sites": [["Lu", "2a", 0, 0, 0], ["Ag", "4e", 0, 0, 0.3316]]}}, "notes_on_the_results": {"notes": ["Relaxed LuAg₂: space group I4/mmm, 3 atoms in the primitive cell, 21.27 Å³ per atom, 10.17 g/cm³", "Neighbours: Lu has 10 Ag (8 at 3.05 and 2 at 3.07 Å). Ag has 5 Ag (4 at 3.03 and 1 at 3.12 Å) and 5 Lu (4 at 3.05 and 1 at 3.07 Å). The shortest Lu–Lu distance is 3.71 Å.", "Formation energy: −0.310 eV per atom, from hcp Lu (space group P6_3/mmc) and fcc Ag (space group Fm-3m).", "Magnetism: no moments. No lower state came from starting with parallel spins.", "Band gap (revPBE): none, so it is a metal. The density of states at the Fermi level, averaged over about 0.1 eV, is 0.37 per eV per atom."]}, "run_times": {"this_calculation": ["revPBE single point, 4 runs (3 atoms): from 4 s (512 k-points, light settings) to 6 s (512 k-points, spin-polarised, light settings) on 4 vCPUs (AMD EPYC), summing to 20 s.", "revPBE relaxation, 2 runs (3 atoms, 6 steps): 8 s (600 k-points) and 17 s (3,888 k-points) on 4 vCPUs (AMD EPYC).", "revPBE single point with band energies (3 atoms, 864 k-points, bands at 278 k-points): 9 s on 4 vCPUs (AMD EPYC).", "Together these used 3.6 vCPU-minutes."]}}